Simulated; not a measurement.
{"formula": "CeU2O6", "space_group": "Immm", "property": "electric field gradients and quadrupole couplings", "method": {"name": "r²SCAN+U (U = 1 eV on Ce and 1 eV on uranium)", "program": "dft", "known_error": "In our tests on 74 crystals, none a known magnet or with a U, 83 quadrupole couplings lay typically 10% from the measured ones, but small ones can be far off, and in four salts with nearly degenerate d orbitals Fe's Mössbauer splittings were mostly 1.6 to 3 times too large."}, "notes": ["The gradients are for atoms at rest. Vzz is the tensor's principal value of largest size. A coupling is the size of eQVzz/h, for the isotope's tabulated quadrupole moment Q (Stone, IAEA, INDC(NDS)-0833, 2021). A site's number counts its element's sites in the structure's order.", "Spin–orbit coupling is left out, which can move the gradients at and beside Ce and U. In our tests it moved some heavy elements' by next to nothing, and Bi's in Bi₂Se₃ by over half.", "The remaining notes are on the crystal's structure and ground state.", "The ground state's moments on uranium are the spins alone, without the orbital moments that spin–orbit coupling brings. The real moments on uranium, and their order, may be quite different, or they may vanish.", "r²SCAN+U can choose the wrong magnetic order, or give one to a crystal that really has none."], "caution": "Some of these results are doubtful; see the notes after them.", "values": {"sites": {"Ce": {"Vzz_1e21_V_per_m2": null}, "U": {"Vzz_1e21_V_per_m2": null}, "O1": {"Vzz_1e21_V_per_m2": -0.39, "asymmetry": 0.16, "Vzz_axis": "at 87° to its shortest bond (to U)", "isotope": "17O", "quadrupole_coupling_size_MHz": 0.24, "highest_NQR_line_MHz": 0.072}, "O2": {"Vzz_1e21_V_per_m2": -0.56, "asymmetry": 0.13, "isotope": "17O", "quadrupole_coupling_size_MHz": 0.347, "highest_NQR_line_MHz": 0.104}}}, "structure": {"cell": {"a": 3.875, "b": 5.459, "c": 11.572}, "sites": [["Ce", "2a", 0, 0, 0], ["U", "4i", 0, 0, 0.3339], ["O", "4h", 0, 0.2441, 0.5], ["O", "8l", 0, 0.2534, 0.1691]], "relaxed_in": "r²SCAN+U (U = 1 eV on Ce and 1 eV on uranium)", "starting_structure": "a calculated one from the Alexandria database"}, "ground_state": {"method": "r²SCAN+U", "program": "dft", "energy_above_hull_meV_per_atom": 13, "magnetic_order": "ferromagnetic"}, "notes_on_the_results": {"notes": ["In 10²¹ V/m², Vzz comes out as −1.66 (asymmetry 0.87) at Ce and −8.32 (asymmetry 0.79) at U. That isn't given as a value, since the f shell may be partly filled, and this calculation can't be relied on for which of its orbitals are filled.", "By Löwdin's projections, O1's p orbital along the axis of Vzz holds 1.62 electrons, and the two across it 1.61 each on average; O2's p orbital along the axis of Vzz holds 1.62 electrons, and the two across it 1.61 each on average. These counts move charge from anions to cations, so they compare only between sites with like neighbours, and to about 0.03 electron. In our tests an imbalance of under 0.2 electron followed the gradient poorly.", "The gradients are those of the magnetic state, whose order, uneven filling of the orbitals or slight distortion can give a site a gradient or an asymmetry that the structure's symmetry forbids. Where it makes a site's atoms differ, the largest is given. Vzz runs from −0.56 to +0.34 at O2. An NQR line leaves out the hyperfine field of that order, which would split it.", "Where the asymmetry is near 1, Vzz's sign and axis say little.", "The remaining notes are on the crystal's structure and ground state.", "An order of the f orbitals strains the crystal by up to 1.5% and shifts atoms by up to 0.04 Å, which is averaged out in the structure that is given.", "The electrons with a U may settle in several states, and this is the lowest that a search found in this cell. An order of f orbitals can distort a crystal far more here than it really does.", "The crystal comes out as a metal with its U, which suits insulators: a U favours moments, and an order of charges or orbitals that would open a gap can be missed.", "Spin–orbit coupling takes the ground state's density of states at the Fermi level from 0.24 to 0.34 per eV per atom."]}, "run_times": {"this_property": ["r²SCAN+U single point with electric field gradients, 2 runs (9 atoms, spin-polarised): 5.0 min (1,600 k-points) and 9.2 min (3,432 k-points) on 16 vCPUs (Intel Xeon).", "r²SCAN+U single point (9 atoms, 896 k-points, spin-polarised): 3.1 min on 16 vCPUs (Intel Xeon).", "Together these used 4.6 vCPU-hours."]}}